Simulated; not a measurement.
{"formula": "La6CuAu5", "space_group": "Immm", "property": "plasma frequency and Fermi velocity", "method": {"name": "r²SCAN", "program": "The DFT code and BoltzTraP2 26.3.1", "known_error": "In our tests on 28 metals, its plasma frequencies missed the measured ones by 13% in the median and were mostly too high, most of all in the magnets Fe and FeSn, at 1.7 and 2.6 times the measured."}, "notes": ["BoltzTraP2 interpolated the bands from 5503 irreducible k-points. The sums over the Fermi surface are at 300 K, without spin–orbit coupling. The plasma frequency is Drude's, unscreened. All electrons are taken to have one mean free path λ, which isn't calculated. Correlations that make electrons heavier are left out."], "values": {"plasma_frequency_eV": 4.79, "rms_fermi_velocity_1e5_m_per_s": 5.65, "resistivity_times_mean_free_path_1e-16_ohm_m2": 13.1, "lowest_plasma_frequency_eV": 4.62, "highest_plasma_frequency_eV": 4.98, "resistivity_times_mean_free_path_along_best_axis_1e-16_ohm_m2": 12.1, "resistivity_times_mean_free_path_along_worst_axis_1e-16_ohm_m2": 13.9}, "structure": {"cell": {"a": 5.305, "b": 7.521, "c": 15.943}, "sites": [["La", "4g", 0, 0.2472, 0], ["La", "8l", 0, 0.2515, 0.3346], ["Cu", "2b", 0, 0.5, 0.5], ["Au", "2c", 0.5, 0.5, 0], ["Au", "4i", 0, 0, 0.1623], ["Au", "4j", 0.5, 0, 0.3321]], "relaxed_in": "r²SCAN", "starting_structure": "a calculated one from the Alexandria database"}, "ground_state": {"method": "r²SCAN", "program": "dft", "energy_above_hull_meV_per_atom": 64, "magnetic_order": "none"}, "notes_on_the_results": {"notes": ["The plasma frequency is 4.98 eV along a, 4.76 along c and 4.62 along b, with a root mean square of 4.79. On their own k-mesh, these sums have 0.73 states per eV and atom at the Fermi level.", "The resistivity times λ is 12.1 × 10⁻¹⁶ Ω m² along a, 13.3 along c and 13.9 along b, with a harmonic mean of 13.1."]}, "run_times": {"this_property": ["r²SCAN single point with band energies, 19 runs (12 atoms, 144 k-points): from 9 s (bands at 48 k-points) to 74 s (bands at 667 k-points) on 16 vCPUs, summing to 12 min.", "BoltzTraP2, band interpolation and Boltzmann transport, 5 runs (12 atoms): from 3 s (10 bands, 48 irreducible k-points) to 28 s (11 bands, 2,002 irreducible k-points) on 4 vCPUs (AMD EPYC), summing to 50 s.", "BoltzTraP2, band interpolation and Boltzmann transport (12 atoms, 11 bands, 5,503 irreducible k-points): 2.1 min on 32 vCPUs (AMD EPYC).", "Together these used 4.3 vCPU-hours."]}}